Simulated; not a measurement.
{"formula": "Y8SiBi5", "space_group": "I-4", "property": "relaxed structure and formation energy", "method": {"name": "r²SCAN+rVV10", "program": "dft", "known_error": "On compounds with a large volume per atom in our tests, it missed measured formation enthalpies by 0.06 eV per atom and volumes by 1.7% on average. Its competing phases and elements may have used any of our builds. Put on one zero, their energies agreed within 0.13 meV per atom in nine of ten, but about one magnetic run in fifty ended in another state."}, "notes": ["A learned potential took the relaxation's first steps, and DFT finished it. No distortion of lower symmetry was looked for, except any that an order of spins or orbitals brings, so the crystal may be unstable against one.", "The hull is built from a list of measured and predicted phases of these elements, in the same method. Most of those were relaxed by a learned potential and then loosely by DFT, which in a few left the potential's cell as it was.", "In our tests the cohesive energies of 22 transition metals missed by 0.4 eV per atom on average, and a compound carries its elements' errors in proportion.", "Without spin–orbit coupling, which lowers free atoms of Tl, Pb, Bi and Po, the cohesive energy is too high.", "The states at the Fermi level are averaged over about 0.1 eV.", "A label such as Y1 counts that element's sites, in the structure's order.", "Our list of phases has no other structure of this formula, so none was compared."], "caution": "Some of these results are doubtful; see the notes after them.", "values": {"formation_energy_eV_per_atom": -0.938, "energy_above_hull_meV_per_atom": 59, "cohesive_energy_eV_per_atom": 4.67, "band_gap_eV": 0.0, "states_at_fermi_level_per_eV_per_atom": 0.48, "unenhanced_sommerfeld_coefficient_mJ_per_K2_per_mol_of_atoms": 1.14, "density_g_per_cm3": 7.45, "volume_Å3_per_atom": 28.4, "magnetic_order": "ferromagnetic", "kind_of_order_is_decided_in_this_method": true, "net_moment_μB_per_formula_unit": 4.82, "formation_energy_with_spin_orbit_eV_per_atom": -0.916, "band_gap_with_spin_orbit_eV": 0.0, "states_at_fermi_level_with_spin_orbit_per_eV_per_atom": 0.46, "dimensions_of_bonding": 3, "is_polar": false, "nearest_neighbours_Å": {"Y–Si": 2.91, "Y–Bi": 3.09}, "neighbours": {"Y1": "5 Bi at 3.09 to 3.36 Å, 1 Si at 3.24 Å and 3 Y (1 at 3.43, 1 at 3.47 and 1 at 3.60 Å)", "Y2": "1 Si at 2.91 Å, 5 Bi at 3.11 to 3.42 Å and 2 Y at 3.43 and 3.60 Å", "Si": "8 Y (4 at 2.91 and 4 at 3.24 Å)", "Bi1": "8 Y (4 at 3.09 and 4 at 3.42 Å)", "Bi2": "8 Y at 3.11 to 3.38 Å"}, "lowest_mixture_of_other_formulas": [{"formula": "Y5SiBi2", "space_group": "Pnma", "share_of_atoms": 0.571, "formation_energy_eV_per_atom": -0.889, "structure_is_by_analogy": true}, {"formula": "YBi", "space_group": "Fm-3m", "share_of_atoms": 0.429, "formation_energy_eV_per_atom": -1.141, "structure_is_from": "the Materials Project"}], "energy_above_that_mixture_meV_per_atom": 59}, "structure": {"cell": {"a": 9.209, "c": 9.377}, "sites": [["Y", "8g", 0.07, 0.1747, 0.2925], ["Y", "8g", 0.0731, 0.3026, 0.949], ["Si", "2a", 0, 0, 0], ["Bi", "2c", 0, 0.5, 0.25], ["Bi", "8g", 0.1178, 0.253, 0.6202]], "relaxed_in": "r²SCAN+rVV10", "before_relaxation": {"source": "a guess, made by putting other elements into a known structure and scaling its cell", "space_group": "I-4", "cell": {"a": 9.278, "c": 9.366}, "sites": [["Y", "8g", 0.0689, 0.1745, 0.2948], ["Y", "8g", 0.0721, 0.3015, 0.9491], ["Si", "2a", 0, 0, 0], ["Bi", "2c", 0, 0.5, 0.25], ["Bi", "8g", 0.1186, 0.2536, 0.6207]]}}, "notes_on_the_results": {"notes": ["The values with spin–orbit coupling rest on a further run, with no atom moved and the spins started along c. All the others leave it out. In our tests on four compounds of Pb, formation energies lay 0.12 eV per atom below measured enthalpies on average without the coupling, and 0.03 below with it. The coupling's change in the states at the Fermi level is only rough, above all near a band's edge, since its tetrahedra aren't corrected for the bands' curvature.", "The formation energy is relative to hcp Y (ferromagnetic in r²SCAN+rVV10, unlike the real metal; the moments lower that metal by about 40 meV per Y atom), diamond Si and rhombohedral Bi.", "DFT often gives a metal weak moments that the real one lacks, so this one's may not be real."]}, "run_times": {"relaxation_and_ground_state": ["The learned potential PET-MAD, first guess at the structure, which DFT may not use (14 atoms): 14 s on 4 vCPUs (AMD EPYC).", "r²SCAN+rVV10 single point, 2 runs (14 atoms): 19 s (96 k-points, light settings) and 31 s (3×3×3 k-mesh, spin-polarised) on 4 vCPUs (Intel Xeon).", "r²SCAN+rVV10 single point, 9 runs: from 13 s (14 atoms, 6×6×6 k-mesh) to 86 s (28 atoms, 48 k-points, spin-polarised, light settings) on 16 vCPUs (Intel Xeon), summing to 7.1 min.", "r²SCAN+rVV10 relaxation, 2 runs (14 atoms, 96 k-points, 5 steps): 26 s and 39 s (spin-polarised) on 16 vCPUs (Intel Xeon).", "r²SCAN+rVV10 single point, 2 runs (14 atoms, 96 k-points, spin-polarised, light settings): 79 s to 9.2 min each on 16 vCPUs.", "r²SCAN+rVV10 single point with band energies, 2 runs (14 atoms, 6×6×6 k-mesh, spin-polarised): 38 s (bands at 3 k-points) and 1.8 min (bands at 89 k-points) on 16 vCPUs (Intel Xeon).", "r²SCAN+rVV10 single point with density of states (14 atoms, 4×4×4 k-mesh, 8×8×8 k-mesh for the density of states, spin-polarised): 37 s on 16 vCPUs (Intel Xeon).", "r²SCAN+rVV10+SOC single point with density of states (14 atoms, 4×4×4 k-mesh, 8×8×8 k-mesh for the density of states): 2.6 min on 16 vCPUs (Intel Xeon).", "Together these used 6.6 vCPU-hours."]}}